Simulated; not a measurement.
{"material": "amorphous Si₁O₀.₈N₀.₈ on 4H-SiC", "family": "amorphous insulators on GaN and silicon carbide", "design": {"channel": "4H-SiC", "host": "Si", "guest": null, "share": 0.4, "nitrogen": 0.5}, "what": "one periodic stack of amorphous Si₁O₀.₈N₀.₈ and 4H-SiC(0001), with two interfaces", "formula": "C120H24N42O41Si166", "method": "Quenched from the melt with the learned potential PET-MAD, and partly relaxed in r²SCAN with the channel's inner planes held. The barriers use this stack's line-up, HSE06 edges for the channel, and dielectric-dependent PBE0 edges for the vibrating glass. The channel is two mirrored halves, whose backs are capped with hydrogen and face each other across a gap.", "check_against_measurements": {"summary": "Barriers for holes were compared with 18 photoemission values from three groups, mostly of simple oxides on GaN. A change of insulator within one group's values was 0.63 eV off, against 1.03 eV for predicting no change, but among the metal oxides alone it was hardly better than predicting no change. Barriers for electrons failed the same check (1.6 eV off, no better than no change), and oxynitrides, the interface's own dipole and the other properties are unchecked.", "properties": {"barrier for holes": {"bar": "missed, with an error in a change of 0.63 eV, where 0.5 was allowed and predicting no change gives 1.03", "least_change_taken_as_resolved": "0.65 eV"}}, "failed": {"barrier for electrons": "an error in a change of 1.63 eV, against a bar of 0.50 and 1.60 for predicting no change"}}, "known_limit": "Against 12 measured cases on GaN and SiC, ten of this method's conduction edges were within about 0.8 eV, as often high as low. MgO's was about 3 eV too low, and that of an oxide of Al and Ti 1.5 eV too high. So a change in the barrier for electrons between insulators was no better than predicting none.", "caveats": ["By our own rule, a cell is partly crystallised if its cations' strongest Bragg peak is over half a perfect crystal's. Glassy ones have 0.15 to 0.4 of it, and some lie between.", "The hybrid's gaps of these glasses can miss those of real films by about 2 eV either way. Silica's is 9.9 eV against a measured 8.9 (Afanas'ev and Stesmans, 2000), and MgO's barriers on GaN are 2.3 eV for holes and 0.1 for electrons, against a measured 1.2 and 2.8 (Supardan and colleagues, 2019)."], "against_photoemission": "This very pair wasn't compared. In the check's SiO₂ on 4H-SiC, the insulator's conduction edge over the channel's valence edge is 0.13 eV above one group's measured value, and the barrier for holes is 0.88 eV above one group's measured value. Nitrogen moves the valence edge, and this design may miss by another amount.", "quench_ps": 13.8, "partly_crystallised": false, "strongest_bragg_peak_of_the_cations": 0.18, "barriers_ev": {"electrons": 2.733, "holes": 0.557}, "r2scan_gap_at_one_k_point_ev": 0.695, "largest_force_left_ev_angstrom": 0.153, "structure_from_learned_potential": {"lattice_angstrom": [[9.228, 5.328, 0.0], [-9.228, 5.328, 0.0], [0.0, 0.0, 46.514]], "sites_fractional": [["Si", 0.0007, 0.5094, 0.5931], ["Si", 0.173, 0.8404, 0.5864], ["Si", 0.0096, 0.0079, 0.5872], ["Si", 0.174, 0.3448, 0.5892], ["Si", 0.3381, 0.6732, 0.5885], ["Si", 0.3401, 0.1711, 0.5869], ["Si", 0.509, 0.5026, 0.5903], ["Si", 0.6678, 0.8322, 0.5879], ["Si", 0.5103, 0.0043, 0.5894], ["Si", 0.6751, 0.3277, 0.5923], ["Si", 0.8369, 0.6764, 0.5877], ["Si", 0.845, 0.1657, 0.5919], ["C", 0.1683, 0.6679, 0.5763], ["C", 0.343, 0.0044, 0.5748], ["C", 0.1748, 0.1772, 0.5744], ["C", 0.3425, 0.5067, 0.5763], ["C", 0.5039, 0.837, 0.5748], ["C", 0.5104, 0.3359, 0.5772], ["C", 0.6688, 0.6681, 0.5748], ["C", 0.8381, 0.0008, 0.5761], ["C", 0.6773, 0.1676, 0.5766], ["C", 0.8341, 0.5022, 0.5777], ["C", 0.0056, 0.8392, 0.5734], ["C", 0.0027, 0.3395, 0.578], ["Si", 0.166, 0.6658, 0.5352], ["Si", 0.3353, 0.0005, 0.5346], ["Si", 0.168, 0.1688, 0.5345], ["Si", 0.3352, 0.5011, 0.5352], ["Si", 0.5005, 0.8342, 0.5346], ["Si", 0.5027, 0.3341, 0.5356], ["Si", 0.6667, 0.6665, 0.5346], ["Si", 0.8339, 0.0005, 0.5351], ["Si", 0.6689, 0.167, 0.5356], ["Si", 0.8331, 0.4995, 0.536], ["Si", 0.0005, 0.8342, 0.534], ["Si", 0.9995, 0.3346, 0.5361], ["C", 0.1667, 0.5, 0.5216], ["C", 0.3333, 0.8333, 0.5216], ["C", 0.1667, 1.0, 0.5216], ["C", 0.3333, 0.3333, 0.5216], ["C", 0.5, 0.6667, 0.5216], ["C", 0.5, 0.1667, 0.5216], ["C", 0.6667, 0.5, 0.5216], ["C", 0.8333, 0.8333, 0.5216], ["C", 0.6667, 1.0, 0.5216], ["C", 0.8333, 0.3333, 0.5216], ["C", 0.0, 0.6667, 0.5216], ["C", 0.0, 0.1667, 0.5216], ["Si", 0.1667, 0.5, 0.4809], ["Si", 0.3333, 0.8333, 0.4809], ["Si", 0.1667, 1.0, 0.4809], ["Si", 0.3333, 0.3333, 0.4809], ["Si", 0.5, 0.6667, 0.4809], ["Si", 0.5, 0.1667, 0.4809], ["Si", 0.6667, 0.5, 0.4809], ["Si", 0.8333, 0.8333, 0.4809], ["Si", 0.6667, 1.0, 0.4809], ["Si", 0.8333, 0.3333, 0.4809], ["Si", 0.0, 0.6667, 0.4809], ["Si", 0.0, 0.1667, 0.4809], ["C", 0.1667, 0.6667, 0.4673], ["C", 0.3333, 0.0, 0.4673], ["C", 0.1667, 0.1667, 0.4673], ["C", 0.3333, 0.5, 0.4673], ["C", 0.5, 0.8333, 0.4673], ["C", 0.5, 0.3333, 0.4673], ["C", 0.6667, 0.6667, 0.4673], ["C", 0.8333, 0.0, 0.4673], ["C", 0.6667, 0.1667, 0.4673], ["C", 0.8333, 0.5, 0.4673], ["C", 0.0, 0.8333, 0.4673], ["C", 0.0, 0.3333, 0.4673], ["Si", 0.1667, 0.6667, 0.4268], ["Si", 0.3333, 0.0, 0.4268], ["Si", 0.1667, 0.1667, 0.4268], ["Si", 0.3333, 0.5, 0.4268], ["Si", 0.5, 0.8333, 0.4268], ["Si", 0.5, 0.3333, 0.4268], ["Si", 0.6667, 0.6667, 0.4268], ["Si", 0.8333, 0.0, 0.4268], ["Si", 0.6667, 0.1667, 0.4268], ["Si", 0.8333, 0.5, 0.4268], ["Si", 0.0, 0.8333, 0.4268], ["Si", 0.0, 0.3333, 0.4268], ["C", 1.0, 0.5, 0.4133], ["C", 0.1667, 0.8333, 0.4133], ["C", 0.0, 0.0, 0.4133], ["C", 0.1667, 0.3333, 0.4133], ["C", 0.3333, 0.6667, 0.4133], ["C", 0.3333, 0.1667, 0.4133], ["C", 0.5, 0.5, 0.4133], ["C", 0.6667, 0.8333, 0.4133], ["C", 0.5, 1.0, 0.4133], ["C", 0.6667, 0.3333, 0.4133], ["C", 0.8333, 0.6667, 0.4133], ["C", 0.8333, 0.1667, 0.4133], ["Si", 1.0, 0.5, 0.3726], ["Si", 0.1667, 0.8333, 0.3726], ["Si", 0.0, 0.0, 0.3726], ["Si", 0.1667, 0.3333, 0.3726], ["Si", 0.3333, 0.6667, 0.3726], ["Si", 0.3333, 0.1667, 0.3726], ["Si", 0.5, 0.5, 0.3726], ["Si", 0.6667, 0.8333, 0.3726], ["Si", 0.5, 1.0, 0.3726], ["Si", 0.6667, 0.3333, 0.3726], ["Si", 0.8333, 0.6667, 0.3726], ["Si", 0.8333, 0.1667, 0.3726], ["C", 0.1667, 0.6667, 0.3591], ["C", 0.3333, 0.0, 0.3591], ["C", 0.1667, 0.1667, 0.3591], ["C", 0.3333, 0.5, 0.3591], ["C", 0.5, 0.8333, 0.3591], ["C", 0.5, 0.3333, 0.3591], ["C", 0.6667, 0.6667, 0.3591], ["C", 0.8333, 0.0, 0.3591], ["C", 0.6667, 0.1667, 0.3591], ["C", 0.8333, 0.5, 0.3591], ["C", 0.0, 0.8333, 0.3591], ["C", 0.0, 0.3333, 0.3591], ["H", 0.1667, 0.6667, 0.3361], ["H", 0.3333, 0.0, 0.3361], ["H", 0.1667, 0.1667, 0.3361], ["H", 0.3333, 0.5, 0.3361], ["H", 0.5, 0.8333, 0.3361], ["H", 0.5, 0.3333, 0.3361], ["H", 0.6667, 0.6667, 0.3361], ["H", 0.8333, 0.0, 0.3361], ["H", 0.6667, 0.1667, 0.3361], ["H", 0.8333, 0.5, 0.3361], ["H", 0.0, 0.8333, 0.3361], ["H", 0.0, 0.3333, 0.3361], ["Si", 0.001, 0.5041, 0.0011], ["Si", 0.1609, 0.8331, 0.9997], ["Si", 0.0003, 0.9992, 0.997], ["Si", 0.1595, 0.3306, 0.9975], ["Si", 0.333, 0.6698, 0.9996], ["Si", 0.3362, 0.1619, 0.0001], ["Si", 0.492, 0.4941, 0.0012], ["Si", 0.6586, 0.8307, 0.9994], ["Si", 0.492, 0.9908, 0.0014], ["Si", 0.6668, 0.3332, 0.9997], ["Si", 0.8254, 0.6667, 0.9975], ["Si", 0.8298, 0.1636, 0.0066], ["C", 0.1664, 0.6677, 0.0138], ["C", 0.3299, 0.9969, 0.0146], ["C", 0.1681, 0.168, 0.0115], ["C", 0.3253, 0.4969, 0.012], ["C", 0.4976, 0.831, 0.015], ["C", 0.4999, 0.3306, 0.0141], ["C", 0.6602, 0.665, 0.0131], ["C", 0.8309, 0.9966, 0.0123], ["C", 0.6627, 0.1645, 0.013], ["C", 0.8318, 0.5016, 0.0124], ["C", 0.9919, 0.8314, 0.0126], ["C", 0.997, 0.3324, 0.0134], ["Si", 0.1671, 0.6675, 0.0541], ["Si", 0.3323, 0.9992, 0.0545], ["Si", 0.1676, 0.1671, 0.0532], ["Si", 0.3315, 0.4992, 0.0536], ["Si", 0.499, 0.8324, 0.0548], ["Si", 0.5001, 0.3329, 0.0544], ["Si", 0.6658, 0.6667, 0.0538], ["Si", 0.8331, 0.9985, 0.0543], ["Si", 0.6656, 0.1667, 0.0548], ["Si", 0.833, 0.5013, 0.0537], ["Si", 0.9981, 0.8329, 0.0533], ["Si", 0.0004, 0.3336, 0.0548], ["C", 0.1667, 0.5, 0.0675], ["C", 0.3333, 0.8333, 0.0675], ["C", 0.1667, 1.0, 0.0675], ["C", 0.3333, 0.3333, 0.0675], ["C", 0.5, 0.6667, 0.0675], ["C", 0.5, 0.1667, 0.0675], ["C", 0.6667, 0.5, 0.0675], ["C", 0.8333, 0.8333, 0.0675], ["C", 0.6667, 1.0, 0.0675], ["C", 0.8333, 0.3333, 0.0675], ["C", 0.0, 0.6667, 0.0675], ["C", 0.0, 0.1667, 0.0675], ["Si", 0.1667, 0.5, 0.1083], ["Si", 0.3333, 0.8333, 0.1083], ["Si", 0.1667, 1.0, 0.1083], ["Si", 0.3333, 0.3333, 0.1083], ["Si", 0.5, 0.6667, 0.1083], ["Si", 0.5, 0.1667, 0.1083], ["Si", 0.6667, 0.5, 0.1083], ["Si", 0.8333, 0.8333, 0.1083], ["Si", 0.6667, 1.0, 0.1083], ["Si", 0.8333, 0.3333, 0.1083], ["Si", 0.0, 0.6667, 0.1083], ["Si", 0.0, 0.1667, 0.1083], ["C", 0.1667, 0.6667, 0.1218], ["C", 0.3333, 0.0, 0.1218], ["C", 0.1667, 0.1667, 0.1218], ["C", 0.3333, 0.5, 0.1218], ["C", 0.5, 0.8333, 0.1218], ["C", 0.5, 0.3333, 0.1218], ["C", 0.6667, 0.6667, 0.1218], ["C", 0.8333, 0.0, 0.1218], ["C", 0.6667, 0.1667, 0.1218], ["C", 0.8333, 0.5, 0.1218], ["C", 0.0, 0.8333, 0.1218], ["C", 0.0, 0.3333, 0.1218], ["Si", 0.1667, 0.6667, 0.1624], ["Si", 0.3333, 0.0, 0.1624], ["Si", 0.1667, 0.1667, 0.1624], ["Si", 0.3333, 0.5, 0.1624], ["Si", 0.5, 0.8333, 0.1624], ["Si", 0.5, 0.3333, 0.1624], ["Si", 0.6667, 0.6667, 0.1624], ["Si", 0.8333, 0.0, 0.1624], ["Si", 0.6667, 0.1667, 0.1624], ["Si", 0.8333, 0.5, 0.1624], ["Si", 0.0, 0.8333, 0.1624], ["Si", 0.0, 0.3333, 0.1624], ["C", 1.0, 0.5, 0.1758], ["C", 0.1667, 0.8333, 0.1758], ["C", 0.0, 0.0, 0.1758], ["C", 0.1667, 0.3333, 0.1758], ["C", 0.3333, 0.6667, 0.1758], ["C", 0.3333, 0.1667, 0.1758], ["C", 0.5, 0.5, 0.1758], ["C", 0.6667, 0.8333, 0.1758], ["C", 0.5, 1.0, 0.1758], ["C", 0.6667, 0.3333, 0.1758], ["C", 0.8333, 0.6667, 0.1758], ["C", 0.8333, 0.1667, 0.1758], ["Si", 1.0, 0.5, 0.2165], ["Si", 0.1667, 0.8333, 0.2165], ["Si", 0.0, 0.0, 0.2165], ["Si", 0.1667, 0.3333, 0.2165], ["Si", 0.3333, 0.6667, 0.2165], ["Si", 0.3333, 0.1667, 0.2165], ["Si", 0.5, 0.5, 0.2165], ["Si", 0.6667, 0.8333, 0.2165], ["Si", 0.5, 1.0, 0.2165], ["Si", 0.6667, 0.3333, 0.2165], ["Si", 0.8333, 0.6667, 0.2165], ["Si", 0.8333, 0.1667, 0.2165], ["C", 0.1667, 0.6667, 0.2301], ["C", 0.3333, 0.0, 0.2301], ["C", 0.1667, 0.1667, 0.2301], ["C", 0.3333, 0.5, 0.2301], ["C", 0.5, 0.8333, 0.2301], ["C", 0.5, 0.3333, 0.2301], ["C", 0.6667, 0.6667, 0.2301], ["C", 0.8333, 0.0, 0.2301], ["C", 0.6667, 0.1667, 0.2301], ["C", 0.8333, 0.5, 0.2301], ["C", 0.0, 0.8333, 0.2301], ["C", 0.0, 0.3333, 0.2301], ["H", 0.1667, 0.6667, 0.2531], ["H", 0.3333, 0.0, 0.2531], ["H", 0.1667, 0.1667, 0.2531], ["H", 0.3333, 0.5, 0.2531], ["H", 0.5, 0.8333, 0.2531], ["H", 0.5, 0.3333, 0.2531], ["H", 0.6667, 0.6667, 0.2531], ["H", 0.8333, 0.0, 0.2531], ["H", 0.6667, 0.1667, 0.2531], ["H", 0.8333, 0.5, 0.2531], ["H", 0.0, 0.8333, 0.2531], ["H", 0.0, 0.3333, 0.2531], ["N", 0.3424, 0.4334, 0.8908], ["N", 0.6425, 0.5186, 0.9161], ["O", 0.3477, 0.498, 0.8339], ["Si", 0.9348, 0.3917, 0.7576], ["Si", 0.0217, 0.3861, 0.9438], ["Si", 0.9615, 0.5344, 0.896], ["Si", 0.4858, 0.1287, 0.9491], ["O", 0.4853, 0.4691, 0.9663], ["N", 0.3157, 0.809, 0.7642], ["O", 0.6839, 0.2869, 0.6276], ["Si", 0.2955, 0.9468, 0.7485], ["Si", 0.5205, 0.4667, 0.8883], ["N", 0.1278, 0.1636, 0.863], ["Si", 0.3804, 0.5689, 0.8656], ["N", 0.6709, 0.6493, 0.6729], ["O", 0.354, 0.7026, 0.624], ["O", 0.298, 0.2115, 0.714], ["Si", 0.4219, 0.7694, 0.7439], ["Si", 0.4642, 0.5155, 0.7634], ["N", 0.115, 0.2254, 0.6699], ["N", 0.8544, 0.9085, 0.7684], ["N", 0.004, 0.1957, 0.7981], ["N", 0.7805, 0.6385, 0.9613], ["N", 0.1396, 0.7309, 0.8133], ["N", 0.0397, 0.0352, 0.6234], ["Si", 0.2621, 0.2007, 0.6803], ["O", 0.3292, 0.1523, 0.6218], ["N", 0.3033, 0.6783, 0.864], ["N", 0.0032, 0.5908, 0.8636], ["O", 0.0295, 0.5719, 0.7589], ["O", 0.701, 0.9573, 0.8716], ["N", 0.5046, 0.8158, 0.9117], ["Si", 0.1344, 0.6153, 0.8427], ["N", 0.8501, 0.1507, 0.6312], ["Si", 0.4336, 0.0998, 0.8606], ["Si", 0.7316, 0.285, 0.702], ["N", 0.1262, 0.3181, 0.9593], ["N", 0.86, 0.9154, 0.6666], ["Si", 0.0051, 0.7163, 0.6366], ["Si", 0.3248, 0.6334, 0.6849], ["N", 0.4363, 0.2663, 0.8748], ["N", 0.6805, 0.1215, 0.6817], ["Si", 0.7053, 0.8012, 0.7465], ["Si", 0.1126, 0.7615, 0.9347], ["N", 0.6451, 0.8094, 0.625], ["Si", 0.9988, 0.5377, 0.6671], ["N", 0.0051, 0.0106, 0.9612], ["O", 0.8081, 0.3219, 0.7333], ["O", 0.3584, 0.692, 0.9647], ["Si", 0.8033, 0.685, 0.9243], ["Si", 0.1909, 0.4021, 0.658], ["Si", 0.7074, 0.0606, 0.844], ["O", 0.7415, 0.6913, 0.7289], ["N", 0.9927, 0.5505, 0.6295], ["O", 0.2374, 0.7584, 0.9169], ["N", 0.5264, 0.7009, 0.7571], ["Si", 0.1194, 0.2678, 0.7685], ["N", 0.6485, 0.3251, 0.9614], ["N", 0.9875, 0.8899, 0.7159], ["O", 0.3587, 0.1531, 0.9647], ["Si", 0.5055, 0.8314, 0.6371], ["Si", 0.6449, 0.81, 0.8909], ["O", 0.801, 0.3959, 0.9023], ["O", 0.4768, 0.8143, 0.6739], ["Si", 0.1095, 0.8757, 0.6942], ["N", 0.1467, 0.5239, 0.6741], ["O", 0.326, 0.6565, 0.7186], ["O", 0.579, 0.2771, 0.7081], ["Si", 0.6136, 0.9554, 0.6995], ["O", 0.5086, 0.9298, 0.727], ["Si", 0.1618, 0.902, 0.8134], ["Si", 0.1389, 0.716, 0.7767], ["Si", 0.8651, 0.0158, 0.7977], ["Si", 0.7232, 0.2759, 0.9267], ["O", 0.2388, 0.8935, 0.7158], ["N", 0.5589, 0.1521, 0.9172], ["O", 0.7775, 0.8115, 0.9103], ["N", 0.285, 0.4199, 0.7745], ["O", 0.4097, 0.1199, 0.751], ["O", 0.286, 0.2425, 0.8118], ["Si", 0.801, 0.805, 0.6992], ["Si", 0.7555, 0.7675, 0.6452], ["O", 0.8515, 0.2506, 0.9418], ["Si", 0.1136, 0.1604, 0.9455], ["N", 0.5654, 0.645, 0.8727], ["O", 0.4247, 0.3209, 0.6674], ["O", 0.8473, 0.4097, 0.6805], ["N", 0.2886, 0.0307, 0.835], ["Si", 0.1832, 0.117, 0.8349], ["N", 0.7176, 0.8967, 0.7146], ["N", 0.3677, 0.5178, 0.6698], ["O", 0.5265, 0.5013, 0.7949], ["O", 0.5028, 0.4201, 0.7417], ["O", 0.8708, 0.344, 0.7897], ["N", 0.7171, 0.9782, 0.8139], ["O", 0.6395, 0.8386, 0.9645], ["O", 0.1794, 0.3813, 0.6235], ["Si", 0.9596, 0.0839, 0.6499], ["N", 0.1614, 0.8547, 0.6228], ["O", 0.0491, 0.9688, 0.8169], ["O", 0.2043, 0.1755, 0.9178], ["N", 0.1561, 0.8373, 0.9648], ["N", 0.2002, 0.0229, 0.6709], ["N", 0.0274, 0.714, 0.6736], ["O", 0.5779, 0.1041, 0.8471], ["Si", 0.1843, 0.0152, 0.6349], ["O", 0.017, 0.5019, 0.9663], ["Si", 0.6269, 0.4758, 0.9514], ["Si", 0.0177, 0.9481, 0.7515], ["Si", 0.4971, 0.8338, 0.9486], ["Si", 0.4513, 0.2595, 0.7295], ["O", 0.1165, 0.124, 0.7553], ["Si", 0.5114, 0.4979, 0.6609], ["Si", 0.6911, 0.1475, 0.643], ["O", 0.3675, 0.9557, 0.8812], ["O", 0.0395, 0.33, 0.7475], ["O", 0.8532, 0.2265, 0.8437], ["O", 0.0614, 0.4726, 0.9137], ["O", 0.0943, 0.4654, 0.8242], ["N", 0.4917, 0.9844, 0.9645], ["N", 0.1342, 0.8872, 0.7702], ["Si", 0.9537, 0.3093, 0.8164], ["Si", 0.3601, 0.4125, 0.8076], ["N", 0.8505, 0.7106, 0.6242], ["Si", 0.3578, 0.8071, 0.8916], ["Si", 0.2641, 0.2498, 0.8851], ["N", 0.5374, 0.9995, 0.6274], ["N", 0.9585, 0.6789, 0.9161], ["O", 0.5243, 0.5019, 0.6253]]}, "structure_after_r2scan": {"lattice_angstrom": [[9.228, 5.328, 0.0], [-9.228, 5.328, 0.0], [0.0, 0.0, 46.514]], "sites_fractional": [["Si", 0.9981, 0.5076, 0.5931], ["Si", 0.1696, 0.8387, 0.5866], ["Si", 0.0059, 0.0064, 0.5873], ["Si", 0.1714, 0.3434, 0.5893], ["Si", 0.3352, 0.6718, 0.5884], ["Si", 0.3367, 0.1691, 0.5871], ["Si", 0.5054, 0.5004, 0.5904], ["Si", 0.6642, 0.8301, 0.588], ["Si", 0.5071, 0.0029, 0.5895], ["Si", 0.6719, 0.3262, 0.5923], ["Si", 0.8335, 0.6746, 0.5877], ["Si", 0.8417, 0.1644, 0.5922], ["C", 0.166, 0.6668, 0.5762], ["C", 0.3401, 0.003, 0.5749], ["C", 0.1722, 0.176, 0.5745], ["C", 0.3399, 0.5053, 0.5763], ["C", 0.5013, 0.8358, 0.5747], ["C", 0.5071, 0.3341, 0.5772], ["C", 0.6656, 0.6662, 0.5748], ["C", 0.8346, 0.9993, 0.5761], ["C", 0.6745, 0.1665, 0.5765], ["C", 0.8317, 0.5009, 0.5776], ["C", 0.0027, 0.8376, 0.5734], ["C", 0.0003, 0.3379, 0.578], ["Si", 0.1657, 0.6657, 0.5353], ["Si", 0.335, 0.0002, 0.5347], ["Si", 0.1677, 0.1688, 0.5346], ["Si", 0.3349, 0.5009, 0.5354], ["Si", 0.5002, 0.834, 0.5347], ["Si", 0.5021, 0.3338, 0.5357], ["Si", 0.6662, 0.6662, 0.5347], ["Si", 0.8333, 0.0001, 0.5352], ["Si", 0.6685, 0.1666, 0.5356], ["Si", 0.8326, 0.4992, 0.536], ["Si", 0.0001, 0.8341, 0.5341], ["Si", 0.999, 0.3342, 0.5362], ["C", 0.1667, 0.5, 0.5216], ["C", 0.3333, 0.8333, 0.5216], ["C", 0.1667, 1.0, 0.5216], ["C", 0.3333, 0.3333, 0.5216], ["C", 0.5, 0.6667, 0.5216], ["C", 0.5, 0.1667, 0.5216], ["C", 0.6667, 0.5, 0.5216], ["C", 0.8333, 0.8333, 0.5216], ["C", 0.6667, 1.0, 0.5216], ["C", 0.8333, 0.3333, 0.5216], ["C", 0.0, 0.6667, 0.5216], ["C", 0.0, 0.1667, 0.5216], ["Si", 0.1667, 0.5, 0.4809], ["Si", 0.3333, 0.8333, 0.4809], ["Si", 0.1667, 1.0, 0.4809], ["Si", 0.3333, 0.3333, 0.4809], ["Si", 0.5, 0.6667, 0.4809], ["Si", 0.5, 0.1667, 0.4809], ["Si", 0.6667, 0.5, 0.4809], ["Si", 0.8333, 0.8333, 0.4809], ["Si", 0.6667, 1.0, 0.4809], ["Si", 0.8333, 0.3333, 0.4809], ["Si", 0.0, 0.6667, 0.4809], ["Si", 0.0, 0.1667, 0.4809], ["C", 0.1667, 0.6667, 0.4673], ["C", 0.3333, 0.0, 0.4673], ["C", 0.1667, 0.1667, 0.4673], ["C", 0.3333, 0.5, 0.4673], ["C", 0.5, 0.8333, 0.4673], ["C", 0.5, 0.3333, 0.4673], ["C", 0.6667, 0.6667, 0.4673], ["C", 0.8333, 0.0, 0.4673], ["C", 0.6667, 0.1667, 0.4673], ["C", 0.8333, 0.5, 0.4673], ["C", 0.0, 0.8333, 0.4673], ["C", 0.0, 0.3333, 0.4673], ["Si", 0.1667, 0.6667, 0.4268], ["Si", 0.3333, 0.0, 0.4268], ["Si", 0.1667, 0.1667, 0.4268], ["Si", 0.3333, 0.5, 0.4268], ["Si", 0.5, 0.8333, 0.4268], ["Si", 0.5, 0.3333, 0.4268], ["Si", 0.6667, 0.6667, 0.4268], ["Si", 0.8333, 0.0, 0.4268], ["Si", 0.6667, 0.1667, 0.4268], ["Si", 0.8333, 0.5, 0.4268], ["Si", 0.0, 0.8333, 0.4268], ["Si", 0.0, 0.3333, 0.4268], ["C", 1.0, 0.5, 0.4133], ["C", 0.1667, 0.8333, 0.4133], ["C", 0.0, 0.0, 0.4133], ["C", 0.1667, 0.3333, 0.4133], ["C", 0.3333, 0.6667, 0.4133], ["C", 0.3333, 0.1667, 0.4133], ["C", 0.5, 0.5, 0.4133], ["C", 0.6667, 0.8333, 0.4133], ["C", 0.5, 1.0, 0.4133], ["C", 0.6667, 0.3333, 0.4133], ["C", 0.8333, 0.6667, 0.4133], ["C", 0.8333, 0.1667, 0.4133], ["Si", 1.0, 0.5, 0.3726], ["Si", 0.1667, 0.8333, 0.3726], ["Si", 0.0, 0.0, 0.3726], ["Si", 0.1667, 0.3333, 0.3726], ["Si", 0.3333, 0.6667, 0.3726], ["Si", 0.3333, 0.1667, 0.3726], ["Si", 0.5, 0.5, 0.3726], ["Si", 0.6667, 0.8333, 0.3726], ["Si", 0.5, 1.0, 0.3726], ["Si", 0.6667, 0.3333, 0.3726], ["Si", 0.8333, 0.6667, 0.3726], ["Si", 0.8333, 0.1667, 0.3726], ["C", 0.1667, 0.6667, 0.3591], ["C", 0.3333, 0.0, 0.3591], ["C", 0.1667, 0.1667, 0.3591], ["C", 0.3333, 0.5, 0.3591], ["C", 0.5, 0.8333, 0.3591], ["C", 0.5, 0.3333, 0.3591], ["C", 0.6667, 0.6667, 0.3591], ["C", 0.8333, 0.0, 0.3591], ["C", 0.6667, 0.1667, 0.3591], ["C", 0.8333, 0.5, 0.3591], ["C", 0.0, 0.8333, 0.3591], ["C", 0.0, 0.3333, 0.3591], ["H", 0.1667, 0.6667, 0.3361], ["H", 0.3333, 0.0, 0.3361], ["H", 0.1667, 0.1667, 0.3361], ["H", 0.3333, 0.5, 0.3361], ["H", 0.5, 0.8333, 0.3361], ["H", 0.5, 0.3333, 0.3361], ["H", 0.6667, 0.6667, 0.3361], ["H", 0.8333, 0.0, 0.3361], ["H", 0.6667, 0.1667, 0.3361], ["H", 0.8333, 0.5, 0.3361], ["H", 0.0, 0.8333, 0.3361], ["H", 0.0, 0.3333, 0.3361], ["Si", 0.0013, 0.5023, 0.0008], ["Si", 0.1606, 0.8311, 0.9992], ["Si", 0.9983, 0.996, 0.9975], ["Si", 0.1579, 0.3274, 0.9976], ["Si", 0.3336, 0.6677, 0.0], ["Si", 0.3353, 0.16, 0.9999], ["Si", 0.4916, 0.4926, 0.0013], ["Si", 0.6595, 0.8297, 1.0], ["Si", 0.4916, 0.9886, 0.001], ["Si", 0.6661, 0.3303, 0.9997], ["Si", 0.8253, 0.6641, 0.9978], ["Si", 0.8295, 0.1623, 0.0059], ["C", 0.1663, 0.666, 0.0136], ["C", 0.3297, 0.9953, 0.0144], ["C", 0.1673, 0.1656, 0.0116], ["C", 0.3248, 0.4947, 0.0122], ["C", 0.4976, 0.8299, 0.0153], ["C", 0.4994, 0.329, 0.0141], ["C", 0.6602, 0.6634, 0.0133], ["C", 0.8306, 0.9961, 0.0129], ["C", 0.6622, 0.1622, 0.013], ["C", 0.8318, 0.4988, 0.0124], ["C", 0.9923, 0.8292, 0.0128], ["C", 0.9963, 0.3311, 0.0136], ["Si", 0.1669, 0.6673, 0.0539], ["Si", 0.3321, 0.9986, 0.0542], ["Si", 0.1677, 0.1668, 0.0531], ["Si", 0.3314, 0.4986, 0.0536], ["Si", 0.499, 0.8323, 0.0548], ["Si", 0.5001, 0.3325, 0.0543], ["Si", 0.6656, 0.6664, 0.0538], ["Si", 0.833, 0.9987, 0.0544], ["Si", 0.6656, 0.1661, 0.0547], ["Si", 0.8331, 0.5007, 0.0536], ["Si", 0.9982, 0.8323, 0.0533], ["Si", 0.0001, 0.3333, 0.0547], ["C", 0.1667, 0.5, 0.0675], ["C", 0.3333, 0.8333, 0.0675], ["C", 0.1667, 1.0, 0.0675], ["C", 0.3333, 0.3333, 0.0675], ["C", 0.5, 0.6667, 0.0675], ["C", 0.5, 0.1667, 0.0675], ["C", 0.6667, 0.5, 0.0675], ["C", 0.8333, 0.8333, 0.0675], ["C", 0.6667, 1.0, 0.0675], ["C", 0.8333, 0.3333, 0.0675], ["C", 0.0, 0.6667, 0.0675], ["C", 0.0, 0.1667, 0.0675], ["Si", 0.1667, 0.5, 0.1083], ["Si", 0.3333, 0.8333, 0.1083], ["Si", 0.1667, 1.0, 0.1083], ["Si", 0.3333, 0.3333, 0.1083], ["Si", 0.5, 0.6667, 0.1083], ["Si", 0.5, 0.1667, 0.1083], ["Si", 0.6667, 0.5, 0.1083], ["Si", 0.8333, 0.8333, 0.1083], ["Si", 0.6667, 1.0, 0.1083], ["Si", 0.8333, 0.3333, 0.1083], ["Si", 0.0, 0.6667, 0.1083], ["Si", 0.0, 0.1667, 0.1083], ["C", 0.1667, 0.6667, 0.1218], ["C", 0.3333, 0.0, 0.1218], ["C", 0.1667, 0.1667, 0.1218], ["C", 0.3333, 0.5, 0.1218], ["C", 0.5, 0.8333, 0.1218], ["C", 0.5, 0.3333, 0.1218], ["C", 0.6667, 0.6667, 0.1218], ["C", 0.8333, 0.0, 0.1218], ["C", 0.6667, 0.1667, 0.1218], ["C", 0.8333, 0.5, 0.1218], ["C", 0.0, 0.8333, 0.1218], ["C", 0.0, 0.3333, 0.1218], ["Si", 0.1667, 0.6667, 0.1624], ["Si", 0.3333, 0.0, 0.1624], ["Si", 0.1667, 0.1667, 0.1624], ["Si", 0.3333, 0.5, 0.1624], ["Si", 0.5, 0.8333, 0.1624], ["Si", 0.5, 0.3333, 0.1624], ["Si", 0.6667, 0.6667, 0.1624], ["Si", 0.8333, 0.0, 0.1624], ["Si", 0.6667, 0.1667, 0.1624], ["Si", 0.8333, 0.5, 0.1624], ["Si", 0.0, 0.8333, 0.1624], ["Si", 0.0, 0.3333, 0.1624], ["C", 1.0, 0.5, 0.1758], ["C", 0.1667, 0.8333, 0.1758], ["C", 0.0, 0.0, 0.1758], ["C", 0.1667, 0.3333, 0.1758], ["C", 0.3333, 0.6667, 0.1758], ["C", 0.3333, 0.1667, 0.1758], ["C", 0.5, 0.5, 0.1758], ["C", 0.6667, 0.8333, 0.1758], ["C", 0.5, 1.0, 0.1758], ["C", 0.6667, 0.3333, 0.1758], ["C", 0.8333, 0.6667, 0.1758], ["C", 0.8333, 0.1667, 0.1758], ["Si", 1.0, 0.5, 0.2165], ["Si", 0.1667, 0.8333, 0.2165], ["Si", 0.0, 0.0, 0.2165], ["Si", 0.1667, 0.3333, 0.2165], ["Si", 0.3333, 0.6667, 0.2165], ["Si", 0.3333, 0.1667, 0.2165], ["Si", 0.5, 0.5, 0.2165], ["Si", 0.6667, 0.8333, 0.2165], ["Si", 0.5, 1.0, 0.2165], ["Si", 0.6667, 0.3333, 0.2165], ["Si", 0.8333, 0.6667, 0.2165], ["Si", 0.8333, 0.1667, 0.2165], ["C", 0.1667, 0.6667, 0.2301], ["C", 0.3333, 0.0, 0.2301], ["C", 0.1667, 0.1667, 0.2301], ["C", 0.3333, 0.5, 0.2301], ["C", 0.5, 0.8333, 0.2301], ["C", 0.5, 0.3333, 0.2301], ["C", 0.6667, 0.6667, 0.2301], ["C", 0.8333, 0.0, 0.2301], ["C", 0.6667, 0.1667, 0.2301], ["C", 0.8333, 0.5, 0.2301], ["C", 0.0, 0.8333, 0.2301], ["C", 0.0, 0.3333, 0.2301], ["H", 0.1667, 0.6667, 0.2531], ["H", 0.3333, 0.0, 0.2531], ["H", 0.1667, 0.1667, 0.2531], ["H", 0.3333, 0.5, 0.2531], ["H", 0.5, 0.8333, 0.2531], ["H", 0.5, 0.3333, 0.2531], ["H", 0.6667, 0.6667, 0.2531], ["H", 0.8333, 0.0, 0.2531], ["H", 0.6667, 0.1667, 0.2531], ["H", 0.8333, 0.5, 0.2531], ["H", 0.0, 0.8333, 0.2531], ["H", 0.0, 0.3333, 0.2531], ["N", 0.3381, 0.4303, 0.8934], ["N", 0.6432, 0.5126, 0.9169], ["O", 0.3401, 0.4725, 0.8358], ["Si", 0.9267, 0.3891, 0.7597], ["Si", 0.0163, 0.3774, 0.9436], ["Si", 0.9621, 0.5284, 0.8959], ["Si", 0.4828, 0.1245, 0.9487], ["O", 0.4836, 0.4661, 0.9665], ["N", 0.3013, 0.8059, 0.7641], ["O", 0.6795, 0.2852, 0.6274], ["Si", 0.2745, 0.9381, 0.7478], ["Si", 0.5137, 0.4562, 0.8904], ["N", 0.1294, 0.1681, 0.8626], ["Si", 0.3795, 0.5565, 0.8661], ["N", 0.6649, 0.6444, 0.6727], ["O", 0.348, 0.7017, 0.6237], ["O", 0.2887, 0.2085, 0.7141], ["Si", 0.4076, 0.7654, 0.7444], ["Si", 0.449, 0.5051, 0.7646], ["N", 0.1074, 0.2218, 0.6699], ["N", 0.8345, 0.8975, 0.7686], ["N", 0.9894, 0.1775, 0.7989], ["N", 0.779, 0.6318, 0.9619], ["N", 0.148, 0.7255, 0.8154], ["N", 0.034, 0.033, 0.6234], ["Si", 0.2534, 0.1968, 0.6806], ["O", 0.3237, 0.1483, 0.6219], ["N", 0.3042, 0.6671, 0.8646], ["N", 0.0148, 0.6008, 0.8645], ["O", 0.0173, 0.5667, 0.7631], ["O", 0.7039, 0.945, 0.8725], ["N", 0.5053, 0.8011, 0.9129], ["Si", 0.1368, 0.6021, 0.8431], ["N", 0.8442, 0.1485, 0.6313], ["Si", 0.4442, 0.0978, 0.8727], ["Si", 0.725, 0.2825, 0.7032], ["N", 0.1178, 0.3084, 0.9597], ["N", 0.8498, 0.9119, 0.6664], ["Si", 0.9991, 0.713, 0.6367], ["Si", 0.3165, 0.6295, 0.6851], ["N", 0.4351, 0.2655, 0.88], ["N", 0.6733, 0.1188, 0.6823], ["Si", 0.6867, 0.7884, 0.7462], ["Si", 0.1136, 0.7473, 0.9356], ["N", 0.6371, 0.8044, 0.6249], ["Si", 0.9913, 0.5337, 0.6673], ["N", 0.9963, 0.0015, 0.9618], ["O", 0.8028, 0.3228, 0.7346], ["O", 0.363, 0.6891, 0.9655], ["Si", 0.8042, 0.6768, 0.9249], ["Si", 0.1844, 0.3982, 0.6581], ["Si", 0.7012, 0.0519, 0.8466], ["O", 0.7279, 0.6823, 0.7289], ["N", 0.9871, 0.5472, 0.6295], ["O", 0.2289, 0.7204, 0.9195], ["N", 0.5081, 0.6898, 0.7575], ["Si", 0.1045, 0.2529, 0.7691], ["N", 0.6443, 0.3186, 0.9611], ["N", 0.9721, 0.8813, 0.7148], ["O", 0.358, 0.1494, 0.9646], ["Si", 0.4992, 0.8287, 0.6372], ["Si", 0.6452, 0.7973, 0.8913], ["O", 0.7989, 0.39, 0.901], ["O", 0.468, 0.8105, 0.6738], ["Si", 0.0991, 0.8714, 0.694], ["N", 0.1389, 0.5189, 0.6741], ["O", 0.3143, 0.6534, 0.7186], ["O", 0.5713, 0.2725, 0.7093], ["Si", 0.6033, 0.9512, 0.7], ["O", 0.4994, 0.9256, 0.7275], ["Si", 0.1654, 0.8754, 0.8308], ["Si", 0.127, 0.7231, 0.778], ["Si", 0.8367, 0.0068, 0.7963], ["Si", 0.7202, 0.2758, 0.9262], ["O", 0.2336, 0.892, 0.714], ["N", 0.5531, 0.1559, 0.916], ["O", 0.7793, 0.8025, 0.9108], ["N", 0.2724, 0.397, 0.777], ["O", 0.3931, 0.1109, 0.7511], ["O", 0.2976, 0.2213, 0.8135], ["Si", 0.7899, 0.7981, 0.6991], ["Si", 0.7486, 0.7637, 0.645], ["O", 0.8428, 0.2455, 0.9427], ["Si", 0.1026, 0.1497, 0.9455], ["N", 0.5643, 0.6323, 0.8735], ["O", 0.4165, 0.3174, 0.6676], ["O", 0.8401, 0.4056, 0.681], ["N", 0.2943, 0.0219, 0.8472], ["Si", 0.1909, 0.1062, 0.8378], ["N", 0.703, 0.8863, 0.7144], ["N", 0.3612, 0.5155, 0.6699], ["O", 0.5184, 0.4935, 0.7955], ["O", 0.4897, 0.4129, 0.7424], ["O", 0.8613, 0.3312, 0.7917], ["N", 0.6959, 0.9707, 0.8151], ["O", 0.644, 0.8391, 0.9651], ["O", 0.1756, 0.3796, 0.6236], ["Si", 0.9523, 0.0797, 0.65], ["N", 0.1553, 0.852, 0.623], ["O", 0.0655, 0.9457, 0.8225], ["O", 0.1922, 0.1637, 0.918], ["N", 0.1578, 0.8371, 0.9643], ["N", 0.1899, 0.0193, 0.6708], ["N", 0.0203, 0.7096, 0.6734], ["O", 0.5781, 0.0961, 0.8555], ["Si", 0.1778, 0.0125, 0.635], ["O", 0.0186, 0.4987, 0.9658], ["Si", 0.6245, 0.4714, 0.9518], ["Si", 0.9994, 0.9336, 0.751], ["Si", 0.5007, 0.829, 0.949], ["Si", 0.4401, 0.2526, 0.7303], ["O", 0.0962, 0.111, 0.7543], ["Si", 0.5043, 0.494, 0.6609], ["Si", 0.6856, 0.146, 0.6434], ["O", 0.3619, 0.9379, 0.89], ["O", 0.0309, 0.3267, 0.7496], ["O", 0.8489, 0.2156, 0.8456], ["O", 0.0514, 0.4532, 0.9127], ["O", 0.0876, 0.4492, 0.8261], ["N", 0.4936, 0.9824, 0.9638], ["N", 0.1078, 0.8691, 0.7658], ["Si", 0.9455, 0.2948, 0.8177], ["Si", 0.3554, 0.3903, 0.8088], ["N", 0.8454, 0.7085, 0.6241], ["Si", 0.3522, 0.7843, 0.8942], ["Si", 0.2585, 0.2481, 0.8863], ["N", 0.5338, 0.9974, 0.6274], ["N", 0.9583, 0.6677, 0.9173], ["O", 0.5179, 0.4975, 0.6253]]}, "definitions": "The barrier for holes is the channel's valence edge less the insulator's, and that for electrons is the insulator's conduction edge less the channel's. By our own rule, the glass's valence edge passes over one filled level for every 20 anions, which in oxides usually puts it 0.2 to 0.7 eV under the highest, and with nitrogen can put it further. Its conduction edge passes over up to as many empty levels that are spread over fewer than ten atoms.", "run_times": ["r²SCAN and HSE06 on the channel's crystal (8 atoms): 8 s on 16 vCPUs (Intel Xeon).", "melt, quench and vibrations of the glass with PET-MAD, 6 runs (125 atoms): 1,807 to 3,124 s each on 4 vCPUs (AMD EPYC).", "r²SCAN relaxation of the glass in the DFT code, 5 runs (125 atoms): 89 to 434 s each on 16 vCPUs (AMD EPYC).", "levels of the glass in the DFT code, once with HSE06 and twice with dielectric-dependent PBE0, 5 runs (125 atoms): 281 to 481 s each on 16 vCPUs (AMD EPYC, Intel Xeon).", "r²SCAN relaxation of the glass in the DFT code, with no result: 279 s on 16 vCPUs (AMD EPYC).", "melt and quench of the insulator on the channel with PET-MAD, 10 runs (297 atoms): 744 to 2,793 s each on 16 vCPUs (AMD EPYC, Intel Xeon).", "r²SCAN relaxation of the stack in the DFT code, 10 runs (393 atoms): 163 to 406 s each on 16 vCPUs (AMD EPYC, Intel Xeon)."]}